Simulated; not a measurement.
{"formula": "Cs2SnP2Se6", "space_group": "P2_1/c", "property": "relaxed structure and ground state", "method": {"name": "MS2", "program": "VASP 6.6.1", "in_general": "The crystal is relaxed with density functional theory in VASP, a plane-wave PAW code, using MS2, a meta-GGA functional, with spin. DFT starts from a learned potential's guess (PET-MAD or PET-OMat) where that lies near the starting structure, and from the starting structure too where the guess goes far. A few collinear magnetic orders are tried wherever a moment survives, and the relaxation keeps the starting symmetry unless such an order lowers it. All this is at 0 K, for perfectly ordered crystals, without zero-point energy, spin–orbit coupling, a Hubbard U or long-range dispersion forces. VASP gives the energies, forces and stresses, and our own optimiser moves the atoms and the cell, with the stress corrected for the finite cutoff. In our tests, runs on one structure settled in states up to 0.17 eV per atom apart, and volumes were up to 8% too small."}, "structure": {"cell": {"a": 10.21, "b": 13.076, "c": 11.452, "beta": 95.06}, "sites": [["Cs", "4e", 0.1169, 0.1655, 0.1091], ["Cs", "4e", 0.3438, 0.6549, 0.8425], ["Sn", "4e", 0.2849, 0.0257, 0.7259], ["P", "4e", 0.0152, 0.0397, 0.4158], ["P", "4e", 0.4663, 0.5762, 0.4657], ["Se", "4e", -0.0027, 0.5781, 0.7779], ["Se", "4e", 0.1541, 0.6442, 0.1131], ["Se", "4e", 0.2037, 0.1152, 0.433], ["Se", "4e", 0.2496, 0.5593, 0.4416], ["Se", "4e", 0.465, 0.1928, 0.9108], ["Se", "4e", 0.4637, 0.0934, 0.2082]], "relaxed_in": "MS2", "starting_structure": "a measured one from the Crystallography Open Database", "before_relaxation": {"space_group": "P2_1/c", "cell": {"a": 10.23, "b": 12.99, "c": 10.95, "beta": 94.53}, "sites": [["Cs", "4e", 0.114, 0.1658, 0.0978], ["Cs", "4e", 0.3426, 0.6563, 0.8407], ["Sn", "4e", 0.2774, 0.0184, 0.7303], ["P", "4e", 0.022, 0.0396, 0.4123], ["P", "4e", 0.4707, 0.5792, 0.4663], ["Se", "4e", 0.0004, 0.5792, 0.7695], ["Se", "4e", 0.1366, 0.6526, 0.1178], ["Se", "4e", 0.2126, 0.1068, 0.4346], ["Se", "4e", 0.2551, 0.5718, 0.4591], ["Se", "4e", 0.4426, 0.1911, 0.9076], ["Se", "4e", 0.4643, 0.094, 0.217]]}}, "values": {"volume_Å3_per_atom": 34.61, "density_g_per_cm3": 4.01, "formation_energy_eV_per_atom": -0.651, "band_gap_eV": 2.39, "least_direct_gap_eV": 2.39, "magnetic_order": "none"}, "measured": ["Measured at 293 K: a = 10.230 Å, b = 12.990 Å, c = 10.950 Å and β = 94.53° (Haynes et al., Journal of the American Chemical Society, 2017; COD 4131436). The relaxed volume is 5.0% larger. In the measured cell, the relaxed fractional coordinates put every atom within 0.26 Å of its measured place. One Cs atom's nearest Sn in the measured crystal lies at 4.40 Å, and in the relaxed one those two lie 4.29 Å apart. Either the calculation or the measurement may be at fault, since published coordinates are often much less sure than the cell."], "notes_on_the_results": {"notes": ["Relaxed Cs₂SnP₂Se₆: space group P2_1/c, 44 atoms in the primitive cell, 34.61 Å³ per atom, 4.01 g/cm³", "Neighbours: Cs1 has 10 Se at 3.66 to 4.40 Å [1 more Se at 4.63 Å]. Cs2 has 9 Se at 3.67 to 4.08 Å [1 more Se at 4.77 Å]. Sn has 5 Se (4 at 2.76 to 3.04 and 1 at 3.46 Å) [1 more Se at 3.58 Å]. P1 and P2 have 3 Se at 2.15 to 2.22 Å and 1 P at 2.23 to 2.24 Å. Se1, Se4 and Se6 have 1 P at 2.19 to 2.22 Å, 1 Sn at 2.76 to 3.04 Å (P–Se–Sn 81 to 87°) and 3 Cs at 3.69 to 4.05 Å. Se2 has 1 P at 2.21 Å, 1 Sn at 2.84 Å (P–Se–Sn 85°) and 4 Cs at 3.80 to 4.40 Å. Se3 has 1 P at 2.16 Å and 3 Cs (1 at 3.66, 1 at 3.79 and 1 at 3.98 Å). Se5 has 1 P at 2.15 Å, 1 Sn at 3.46 Å and 3 Cs (1 at 3.67, 1 at 3.85 and 1 at 4.40 Å). The shortest Sn–P distance is 3.44 Å and Cs–P 3.95 Å.", "Formation energy: −0.651 eV per atom, from bcc Cs (space group Im-3m), white Sn (space group I4_1/amd; MS2 puts this form 43 meV per atom lower than grey Sn), black P (space group Cmce; measured enthalpies usually start from red P or else from white P, which lies higher) and trigonal Se (space group P3_121).", "Magnetism: no moments survive from a start with parallel spins.", "Band gap (MS2): 2.39 eV, direct, at Γ."]}, "run_times": {"this_calculation": ["The learned potential PET-MAD, first guess at the structure, which DFT may not use (44 atoms): 12 s on 4 vCPUs (AMD EPYC).", "VASP, MS2 single point, 2 runs (44 atoms): 18 min (16 k-points) and 22 min (4 k-points, spin-polarised, light settings) on 16 vCPUs (AMD EPYC).", "The learned potential PET-OMat, finite-difference Hessian to precondition DFT's relaxation (44 atoms): 17 s on 4 vCPUs (AMD EPYC).", "VASP, MS2 relaxation (44 atoms, 4 k-points, 16 steps): 97 min on 16 vCPUs (AMD EPYC).", "VASP, MS2 single point with band energies (44 atoms, 8 k-points, bands at 45 k-points): 77 min on 16 vCPUs (AMD EPYC).", "Together these used 57 vCPU-hours."]}}